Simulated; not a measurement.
{"material": "amorphous SrTiO₃", "defect": "In in place of Ti", "method": "These results are calculated by density functional theory, in the hybrid HSE06 unless a key names another functional. The film is modelled by 6 periodic cells, with no surface, which were chosen from 8 for a low energy and a wide gap. First the learned potential PET-MAD-S 1.6 quenched them from the melt at about 60 K/ps, with springs to keep hot anions from pairing. r²SCAN then aged each by keeping whichever of over 100 local disturbances lowered it, and r²SCAN+rVV10 relaxed it to zero stress. Plain r²SCAN then relaxed its atoms once more. Each site is a random Ti atom of a cell. The film only relaxes about the defect, and isn't melted or annealed with it, so an impurity that was there during growth may be bonded otherwise. Our plane-wave PAW DFT code relaxed each charge at fixed volume and spin, first in r²SCAN (500 eV) from distorted starts and from the neighbouring charges' structures, and then in HSE06 (450 eV) from the best of those, at Γ. Spin–orbit coupling and zero-point motion are left out. Charged cells have Kumagai and Oba's correction, and vertical levels that of Gake et al., both in our own code, with the film's dielectric constants from perturbation theory in r²SCAN, at Γ in one to three of its cells.", "known_error": "In our tests, mostly on vacancies, H and main-group guests in oxides and nitrides, a site's thermodynamic level in HSE06 moved by 0.05 eV in VASP at the same structures (root mean square), by 0.2 in a cell four times as large, and by 0.2 with 60% more starts, which moved a mean of six sites by 0.1. Most hardly moved, and a few by 1 eV or more. Those starts moved HSE06's vertical levels by 0.4 eV, and formation energies in both HSE06 and r²SCAN by 0.2, apart from two sites in Si₃N₄. Where we compared them, HSE06's gaps of such cells lay from about 1.5 eV under measured ones (SiO₂ and AlN) to about 1 over (Nb₂O₅), so whether a level near an edge is in a real film's gap isn't settled.", "check_against_measurements": "In HSE06, eleven vertical levels in amorphous oxides were 0.9 eV from measured absorption, photoemission and detrapping energies (root mean square), which misses our bar of 0.6, though an absorption also has the attraction that these leave out. The error in a change was 1.2 eV, against 2.1 for predicting none. HSE06's thermodynamic levels in two silicate glasses failed against redox potentials in melts: under 80% of pairs were in order, and changes were worse than predicting none. A melt compensates each charge and these cells don't, and the errors follow the defect's charge, by about 1 eV for each unit.", "definitions": "A level is the Fermi level at which two relaxed charges are equal in energy, whatever barrier lies between them. A vertical level keeps the atoms of its first charge, and has no attraction between electron and hole. Each method's edges are its own highest filled and lowest empty levels of the same cell with nothing added. They can be tail states, and they and the film's own traps can lie on the miscoordinated atoms that a fast quench leaves. U is the level at which a charge gains an electron less that at which it loses one. It is given only at sites where every carrier is on or beside the defect, and the spin on the In changes in both steps with no bond between anions made or broken, so its mean needn't be the difference of the mean levels. A carrier counts as spread if under about half of it lies in a sphere of 15 atoms' volume. So small a cell can't hold a shallow, hydrogen-like state. A state with no unpaired electron is spin-restricted. Each method has its own state of each charge, which is the lowest that it found, except that one with a spread carrier has to be 0.7 eV lower to count, and one with a carrier trapped elsewhere 0.5 eV. Charges that weren't tried can be lower, as the film itself can trap further carriers. A bond is any contact within 0.45 Å of the covalent radii's sum that no third atom bridges at over 80°. Formation energies have the Fermi level at the method's own valence edge, and exchange atoms with tetragonal In and ω-Ti. They leave out what the glass itself gained, where undoing the defect shows a gain. If the In held all the change, its formal valence would be the charge plus 4. An atom's spin or share is that in its Voronoi cell.", "charges_tried": ["0", "−1", "−2", "−3"], "site": "1 of 6", "place_angstrom": [0.95, 0.9, 4.45], "bonds_of_the_Ti_that_was_there_in_r2scan": "O at 1.81, O at 1.81, O at 1.87, O at 1.90, O at 2.22 Å", "the_host_cells_atoms_by_number_of_bonds_in_r2scan": {"O": {"2": 1, "3": 10, "4": 48, "5": 4}, "Sr": {"5": 1, "6": 8, "7": 9, "8": 2, "9": 1}, "Ti": {"4": 3, "5": 17, "6": 1}}, "structure_before_relaxing_made_from_the_r2scan_host": {"lattice_angstrom": [[11.994, 0.197, -0.07], [0.201, 11.336, -0.005], [-0.07, -0.004, 11.372]], "positions_angstrom": {"O1": [6.09, 8.3, 1.31], "O2": [8.15, 10.13, 2.03], "O3": [11.66, 6.28, 7.57], "O4": [7.98, 3.08, 9.49], "O5": [3.28, 1.08, 1.84], "O6": [11.63, 4.36, 5.38], "O7": [2.01, 10.99, 9.02], "O8": [2.81, 3.85, 11.35], "O9": [4.29, 8.59, 3.77], "O10": [4.57, 6.21, 6.35], "O11": [7.09, 2.88, 3.78], "O12": [4.93, 10.62, 11.41], "O13": [2.31, 11.49, 6.18], "O14": [8.12, 6.04, 11.34], "O15": [1.12, 10.56, 0.79], "O16": [10.09, 4.33, 10.76], "O17": [11.24, 0.11, 7.97], "O18": [6.34, 3.1, 7.26], "O19": [0.9, 2.16, 8.48], "O20": [9.25, 8.57, 6.23], "O21": [9.56, 2.93, 4.23], "O22": [7.79, 4.93, 5.82], "O23": [4.37, 6.12, -0.12], "O24": [10.22, 0.07, 12.96], "O25": [8.97, 10.88, 7.54], "O26": [0.01, 1.77, 0.14], "O27": [7.5, 10.69, 4.61], "O28": [1.39, 10.62, 3.68], "O29": [10.06, -0.73, 5.0], "O30": [4.81, 1.34, 4.69], "O31": [5.45, 10.7, 2.8], "O32": [4.74, 3.23, 2.61], "O33": [8.25, 8.43, 8.92], "O34": [5.12, 7.76, 8.53], "O35": [9.58, 11.14, 10.25], "O36": [4.48, 2.45, 9.77], "O37": [12.39, 13.31, 2.86], "O38": [6.13, 3.93, 0.17], "O39": [0.68, 5.22, 2.01], "O40": [6.35, 1.45, 1.65], "O41": [8.4, 3.33, 1.28], "O42": [7.12, 8.16, 4.42], "O43": [5.22, 9.85, 6.03], "O44": [9.83, 8.31, 3.54], "O45": [2.27, 2.15, 4.55], "O46": [6.62, 10.97, 8.75], "O47": [-0.22, 1.33, 5.84], "O48": [4.57, 4.8, 8.81], "O49": [4.4, 1.14, 7.47], "O50": [8.0, 5.59, 8.46], "O51": [9.63, 3.23, 7.26], "O52": [2.21, 7.55, 1.83], "O53": [7.51, 9.99, 11.02], "O54": [2.61, 8.08, 7.53], "O55": [3.04, 5.38, 3.61], "O56": [10.24, 8.73, 0.45], "O57": [9.45, 5.47, 3.42], "O58": [0.33, 7.6, 9.86], "O59": [11.9, 8.99, 7.14], "O60": [0.78, 7.37, 4.32], "O61": [3.47, 3.27, 6.62], "O62": [6.75, 5.18, 2.92], "O63": [2.16, 5.92, 8.65], "Sr64": [9.96, 6.74, 9.65], "Sr65": [6.41, 1.33, 10.59], "Sr66": [4.73, 6.64, 2.34], "Sr67": [5.03, 4.28, 4.93], "Sr68": [2.3, 3.32, 2.38], "Sr69": [2.48, 8.97, 5.35], "Sr70": [6.99, 7.32, 6.85], "Sr71": [1.75, 6.1, 11.19], "Sr72": [6.67, 0.59, 6.54], "Sr73": [11.78, 9.18, 2.56], "Sr74": [-0.04, 9.91, 10.06], "Sr75": [8.47, 0.95, 3.17], "Sr76": [4.3, 10.08, 8.4], "Sr77": [3.23, 9.9, 1.84], "Sr78": [10.38, 2.11, 9.43], "Sr79": [2.38, 1.46, 10.65], "Sr80": [1.27, 4.2, 7.23], "Sr81": [10.74, 3.95, 1.96], "Sr82": [6.41, 7.42, 10.43], "Sr83": [8.27, 7.2, 2.15], "Sr84": [10.73, 6.7, 5.3], "Ti85": [4.41, 4.39, 10.7], "Ti86": [0.86, 7.32, 8.16], "Ti87": [8.32, 4.26, 11.03], "Ti88": [5.77, 9.5, 4.38], "Ti89": [11.96, 0.8, 1.38], "Ti90": [1.63, 6.36, 3.08], "Ti91": [0.91, 0.54, 7.72], "Ti92": [4.81, 1.26, 2.72], "Ti93": [3.47, 1.47, 5.9], "Ti94": [6.34, 10.05, 1.13], "Ti95": [9.3, 10.22, 0.55], "Ti96": [7.97, 4.0, 7.76], "Ti97": [8.2, 10.2, 9.12], "Ti98": [10.62, 2.98, 5.68], "Ti99": [3.86, 6.63, 7.9], "Ti100": [8.18, 4.41, 4.14], "Ti101": [8.75, 9.27, 4.61], "Ti102": [10.47, 10.13, 6.71], "Ti103": [6.5, 3.46, 2.02], "Ti104": [4.69, 3.03, 8.06], "In105": [0.95, 0.9, 4.45]}}, "gap_in_hse06_ev": 4.8, "gap_in_r2scan_ev": 3.48, "levels": [{"charges": "0/−1", "above_valence_edge_in_hse06_ev": 1.12, "below_conduction_edge_in_hse06_ev": 3.68, "above_valence_edge_in_r2scan_ev": 0.01, "notes_on_hse06": ["Here a carrier lies mainly on the film's atoms beyond the defect's first neighbours at charge 0, in a trap that the film has anyway or that the defect made."]}, {"charges": "−1/−2", "above_valence_edge_in_hse06_ev": 4.26, "below_conduction_edge_in_hse06_ev": 0.54, "above_valence_edge_in_r2scan_ev": 4.03, "notes_on_hse06": ["Here a carrier lies mainly on the film's atoms beyond the defect's first neighbours at charge −2, in a trap that the film has anyway or that the defect made."]}, {"charges": "−2/−3", "above_valence_edge_in_hse06_ev": 3.85, "below_conduction_edge_in_hse06_ev": 0.95, "above_valence_edge_in_r2scan_ev": 2.45, "notes_on_hse06": ["Here a carrier lies mainly on the film's atoms beyond the defect's first neighbours at charge −2, in a trap that the film has anyway or that the defect made."]}, {"charges": "−1/−3", "above_valence_edge_in_hse06_ev": 4.05, "below_conduction_edge_in_hse06_ev": 0.74, "above_valence_edge_in_r2scan_ev": 3.24}], "vertical_levels": [{"from_charge": "−3", "to_charge": "−2", "above_valence_edge_in_hse06_ev": 1.94, "below_conduction_edge_in_hse06_ev": 2.86}], "states_in_hse06": [{"charge": "0", "unpaired_electrons": 1, "carriers": "some trapped elsewhere in the film", "lowest_of_the_charges_tried_at_fermi_levels": "below 1.12 eV", "formation_energy_in_r2scan_ev": 7.29, "bonds_of_the_added_In": "O at 1.99, O at 2.06, O at 2.09, O at 2.13, O at 2.41 Å", "atoms_with_most_spin": [{"atom": "O59", "spin": 0.76, "from_the_added_atom_angstrom": 4.8, "bonds": "Ti at 2.02, Ti at 2.14, Sr at 2.88 Å"}, {"atom": "O3", "spin": 0.15, "from_the_added_atom_angstrom": 6.4, "bonds": "Ti at 1.78, Sr at 2.46, Sr at 2.70, Sr at 2.79 Å"}, {"atom": "O17", "spin": 0.12, "from_the_added_atom_angstrom": 4.0, "bonds": "Ti at 1.84, Ti at 1.97, Sr at 2.48, Sr at 2.84 Å"}], "other_minima": [{"uncorrected_energy_over_this_in_hse06_ev": 0.58, "unpaired_electrons": 1, "carriers": "on or beside the defect"}, {"uncorrected_energy_over_this_in_hse06_ev": 0.57, "unpaired_electrons": 1}], "unpaired_electrons_tried_in_either_method": [1], "starts": {"HSE06": 4, "r²SCAN": 9}, "largest_force_ev_per_angstrom": 0.035, "relaxed_positions_of_atoms_that_moved_over_0.15_angstrom": {"O1": [6.19, 8.24, 1.09], "O13": [2.43, 11.44, 6.31], "O17": [11.41, -0.17, 7.86], "O26": [-0.02, 1.55, -0.16], "O28": [1.52, 10.28, 3.73], "O35": [9.72, 11.02, 10.19], "O37": [12.43, 13.3, 2.59], "O45": [2.19, 2.34, 4.79], "O47": [-0.28, 1.43, 5.99], "O53": [7.55, 10.38, 11.05], "O58": [0.38, 7.47, 9.95], "O59": [11.67, 8.86, 7.4], "O63": [2.15, 5.76, 8.64], "Sr69": [2.67, 8.84, 5.35], "Sr71": [1.7, 5.98, 11.3], "Sr80": [1.29, 4.08, 7.05], "Sr82": [6.36, 7.06, 10.34], "Ti86": [0.96, 7.15, 8.28], "Ti89": [11.88, 0.79, 1.21], "Ti102": [10.32, 10.2, 6.73], "In105": [0.87, 0.75, 4.42]}}, {"charge": "−1", "unpaired_electrons": 0, "lowest_of_the_charges_tried_at_fermi_levels": "above 1.12 eV and below 4.05 eV", "formation_energy_in_r2scan_ev": 7.3, "correction_included_in_hse06_ev": 0.07, "bonds_of_the_added_In": "O at 1.99, O at 2.05, O at 2.09, O at 2.13, O at 2.38 Å", "unpaired_electrons_tried_in_either_method": [0], "starts": {"HSE06": 3, "r²SCAN": 9}, "largest_force_ev_per_angstrom": 0.032, "relaxed_positions_of_atoms_that_moved_over_0.15_angstrom": {"O1": [6.18, 8.25, 1.09], "O26": [-0.04, 1.57, -0.17], "O28": [1.52, 10.3, 3.68], "O33": [8.13, 8.47, 9.04], "O35": [9.72, 10.98, 10.2], "O37": [12.44, 13.3, 2.55], "O45": [2.25, 2.35, 4.72], "O47": [-0.22, 1.47, 5.95], "O53": [7.54, 10.38, 11.05], "O59": [11.74, 8.9, 7.36], "Sr69": [2.64, 8.87, 5.32], "Sr78": [10.34, 2.04, 9.3], "Sr80": [1.3, 4.14, 7.07], "Sr82": [6.34, 7.08, 10.33], "Ti89": [11.88, 0.79, 1.19]}}, {"charge": "−2", "unpaired_electrons": 1, "carriers": "some trapped elsewhere in the film", "formation_energy_in_r2scan_ev": 11.32, "correction_included_in_hse06_ev": 0.34, "bonds_of_the_added_In": "O at 1.99, O at 2.04, O at 2.09, O at 2.14, O at 2.37 Å", "atoms_with_most_spin": [{"atom": "Ti96", "spin": 0.88, "from_the_added_atom_angstrom": 6.8, "bonds": "O at 1.79, O at 2.00, O at 2.00, O at 2.18, O at 2.19 Å"}], "other_minima": [{"uncorrected_energy_over_this_in_hse06_ev": 0.62, "unpaired_electrons": 1, "carriers": "on or beside the defect"}], "unpaired_electrons_tried_in_either_method": [1], "starts": {"HSE06": 2, "r²SCAN": 12}, "largest_force_ev_per_angstrom": 0.018, "relaxed_positions_of_atoms_that_moved_over_0.15_angstrom": {"O1": [6.23, 8.22, 1.01], "O4": [8.12, 3.16, 9.67], "O6": [11.61, 4.39, 5.23], "O9": [4.44, 8.57, 3.68], "O10": [4.46, 6.32, 6.36], "O12": [4.85, 10.5, 11.34], "O14": [8.3, 5.98, 11.36], "O15": [1.04, 10.44, 0.84], "O16": [10.32, 4.24, 10.98], "O19": [1.09, 2.19, 8.39], "O23": [4.21, 6.08, -0.15], "O26": [0.01, 1.44, -0.26], "O28": [1.55, 10.26, 3.7], "O30": [4.75, 1.16, 4.66], "O31": [5.53, 10.66, 2.68], "O33": [8.09, 8.54, 9.09], "O35": [9.74, 10.97, 10.2], "O37": [12.47, 13.28, 2.52], "O38": [5.99, 4.02, 0.26], "O43": [5.34, 9.73, 6.01], "O45": [2.26, 2.33, 4.7], "O50": [7.95, 5.82, 8.44], "O53": [7.54, 10.52, 11.07], "O59": [11.7, 8.9, 7.41], "O61": [3.62, 3.36, 6.59], "Sr64": [9.88, 6.88, 9.65], "Sr65": [6.47, 1.5, 10.58], "Sr66": [4.77, 6.69, 2.19], "Sr67": [5.05, 4.44, 4.93], "Sr69": [2.71, 8.86, 5.35], "Sr70": [6.92, 7.46, 6.84], "Sr71": [1.65, 5.99, 11.23], "Sr76": [4.38, 10.14, 8.52], "Sr78": [10.37, 2.09, 9.27], "Sr80": [1.32, 4.15, 7.01], "Sr81": [10.78, 3.98, 2.2], "Sr82": [6.37, 6.9, 10.27], "Ti87": [8.58, 4.21, 11.14], "Ti89": [11.88, 0.76, 1.16], "Ti94": [6.31, 10.0, 0.99], "Ti96": [7.99, 4.17, 7.74], "In105": [0.93, 0.75, 4.37]}}, {"charge": "−3", "unpaired_electrons": 0, "carriers": "on or beside the defect", "lowest_of_the_charges_tried_at_fermi_levels": "above 4.05 eV", "formation_energy_in_r2scan_ev": 13.78, "correction_included_in_hse06_ev": 0.75, "bonds_of_the_added_In": "O at 2.06, O at 2.23, O at 2.47, Ti at 2.89 Å", "other_minima": [{"uncorrected_energy_over_this_in_hse06_ev": 1.41, "unpaired_electrons": 0, "carriers": "some trapped elsewhere in the film"}], "unpaired_electrons_tried_in_either_method": [0, 2], "starts": {"HSE06": 2, "r²SCAN": 20}, "largest_force_ev_per_angstrom": 0.024, "relaxed_positions_of_atoms_that_moved_over_0.15_angstrom": {"O1": [6.24, 8.21, 0.96], "O2": [8.14, 10.0, 1.95], "O3": [11.62, 6.06, 7.55], "O4": [8.26, 3.24, 9.58], "O6": [11.62, 4.35, 5.16], "O10": [4.44, 6.29, 6.41], "O12": [4.83, 10.46, 11.28], "O13": [2.39, 11.49, 6.31], "O14": [8.3, 5.99, 11.28], "O16": [10.45, 4.4, 11.13], "O17": [11.53, -0.04, 7.64], "O18": [6.3, 3.03, 7.6], "O19": [2.23, 2.21, 8.31], "O20": [9.06, 8.55, 6.23], "O22": [7.49, 4.9, 5.82], "O23": [4.18, 6.04, -0.09], "O24": [10.11, 0.13, 12.84], "O26": [-0.06, 1.23, -0.76], "O28": [1.47, 10.44, 3.72], "O29": [10.14, -0.84, 5.05], "O30": [4.71, 1.11, 4.55], "O31": [5.54, 10.66, 2.6], "O33": [7.96, 8.51, 9.02], "O34": [4.93, 7.76, 8.62], "O35": [9.77, 10.81, 10.11], "O37": [12.53, 13.4, 2.0], "O38": [6.01, 4.03, 0.2], "O39": [0.72, 5.22, 2.17], "O43": [5.38, 9.72, 6.04], "O45": [2.14, 2.22, 4.61], "O46": [6.69, 11.19, 8.71], "O47": [-0.12, 2.2, 7.19], "O49": [4.48, 1.12, 7.33], "O50": [7.9, 5.71, 8.36], "O51": [9.29, 3.19, 7.01], "O53": [7.54, 10.53, 11.01], "O54": [2.37, 7.94, 7.52], "O55": [3.15, 5.49, 3.58], "O56": [10.11, 8.63, 0.51], "O57": [9.33, 5.51, 3.57], "O58": [0.25, 7.45, 9.93], "O59": [11.51, 8.71, 7.44], "O61": [3.68, 3.32, 6.39], "O63": [2.07, 5.79, 8.71], "Sr64": [9.84, 6.96, 9.59], "Sr65": [6.58, 1.6, 10.53], "Sr66": [4.73, 6.78, 2.2], "Sr67": [5.04, 4.5, 4.88], "Sr70": [6.8, 7.46, 6.8], "Sr71": [1.57, 5.95, 11.27], "Sr74": [0.16, 9.86, 9.85], "Sr76": [4.46, 10.18, 8.56], "Sr77": [3.11, 10.0, 1.93], "Sr78": [10.17, 1.73, 8.84], "Sr79": [2.51, 1.39, 10.71], "Sr80": [1.38, 4.1, 7.04], "Sr81": [10.8, 4.01, 2.34], "Sr82": [6.3, 6.82, 10.28], "Ti85": [4.27, 4.33, 10.69], "Ti86": [0.75, 7.1, 8.23], "Ti87": [8.73, 4.25, 11.14], "Ti89": [11.79, 0.83, 0.82], "Ti91": [1.25, 0.75, 7.77], "Ti93": [3.37, 1.54, 5.7], "Ti94": [6.3, 9.99, 0.93], "Ti99": [3.72, 6.6, 7.97], "Ti104": [4.47, 2.8, 8.06], "In105": [0.39, 0.87, 4.33]}}]}